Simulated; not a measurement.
{"formula": "BaCePd2As2", "space_group": "P-3m1", "property": "relaxed structure and formation energy", "method": {"name": "r²SCAN", "program": "dft", "known_error": "On compounds other than oxides and halides in our tests, it missed measured formation enthalpies by 0.06 eV per atom and volumes by 1.6% on average. Its competing phases and elements may have used any of our builds. Put on one zero, their energies agreed within 0.13 meV per atom in nine of ten, but about one magnetic run in fifty ended in another state."}, "notes": ["A learned potential took the relaxation's first steps, and DFT finished it. No distortion of lower symmetry was looked for, except any that an order of spins or orbitals brings, so the crystal may be unstable against one.", "The hull is built from a list of measured and predicted phases of these elements, in the same method. Most of those were relaxed by a learned potential and then loosely by DFT, which in a few left the potential's cell as it was.", "In our tests the cohesive energies of 22 transition metals missed by 0.4 eV per atom on average, and a compound carries its elements' errors in proportion.", "The states at the Fermi level are averaged over about 0.1 eV.", "Our list of phases has no other structure of this formula, so none was compared.", "r²SCAN leaves the 4f electron of trivalent Ce at the Fermi level, which can make an insulator a metal. A partly filled 4f shell has several states in r²SCAN, and a calculation can end in one that is up to 0.1 eV per atom above the lowest.", "r²SCAN can give a metal moments that are too large, or that the real one lacks, and can choose the wrong order.", "The moment on Ce is the spin alone, without the orbital moment, which opposes the spin and is usually larger."], "caution": "Some of these results are doubtful; see the notes after them.", "values": {"formation_energy_eV_per_atom": -1.225, "energy_above_hull_meV_per_atom": 0, "cohesive_energy_eV_per_atom": 4.55, "band_gap_eV": 0.0, "states_at_fermi_level_per_eV_per_atom": 0.68, "unenhanced_sommerfeld_coefficient_mJ_per_K2_per_mol_of_atoms": 1.6, "density_g_per_cm3": 7.46, "volume_Å3_per_atom": 23.73, "magnetic_order": "antiferromagnetic", "kind_of_order_is_decided_in_this_method": false, "net_moment_μB_per_formula_unit": 0.0, "dimensions_of_bonding": 3, "is_polar": false, "nearest_neighbours_Å": {"Pd–As": 2.53, "Ce–As": 3.16, "Ba–Pd": 3.45}, "neighbours": {"Ba": "6 Pd at 3.45 Å and 6 As at 3.48 Å [BaAs₆ octahedron, angles 78 to 102°]", "Ce": "6 As at 3.16 Å and 6 Pd at 3.19 Å [CeAs₆ octahedron]", "Pd": "3 As at 2.53 Å, 3 Ce at 3.19 Å and 3 Ba at 3.45 Å [PdAs₃ trigonal plane]", "As": "3 Pd at 2.53 Å, 3 Ce at 3.16 Å and 3 Ba at 3.48 Å"}, "lowest_mixture_of_other_formulas": [{"formula": "BaPdAs", "space_group": "P-6m2", "share_of_atoms": 0.5, "formation_energy_eV_per_atom": -1.069, "structure_is_from": "the Materials Project"}, {"formula": "CePdAs", "space_group": "P6_3/mmc", "share_of_atoms": 0.5, "formation_energy_eV_per_atom": -1.327, "structure_is_from": "the Materials Project"}], "energy_above_that_mixture_meV_per_atom": -27}, "structure": {"cell": {"a": 4.38, "c": 8.571}, "sites": [["Ba", "1a", 0, 0, 0], ["Ce", "1b", 0, 0, 0.5], ["Pd", "2d", "1/3", "2/3", 0.2738], ["As", "2d", "1/3", "2/3", 0.7212]], "relaxed_in": "r²SCAN", "before_relaxation": {"source": "a calculated one from the Alexandria database", "space_group": "P-3m1", "cell": {"a": 4.422, "c": 8.4}, "sites": [["Ba", "1a", 0, 0, 0], ["Ce", "1b", 0, 0, 0.5], ["Pd", "2d", "1/3", "2/3", 0.278], ["As", "2d", "1/3", "2/3", 0.7112]]}}, "notes_on_the_results": {"notes": ["Through its 6 As, Ba shares faces with 2 Ce, edges with 6 Ba and 6 Pd, and corners with 12 Ce and 6 Pd. Through its 6 As, Ce shares faces with 2 Ba, edges with 6 Ce and 6 Pd, and corners with 12 Ba and 6 Pd. Through its 3 As, Pd shares edges with 3 Ba and 3 Ce, and corners with 3 Ba, 3 Ce and 6 Pd (Pd–As–Pd 120°).", "The formation energy is relative to bcc Ba, fcc Ce, fcc Pd (ferromagnetic in r²SCAN, unlike the real metal; the moments lower that metal by about 10 meV per Pd atom) and black As (not its usual form).", "The relaxed crystal is itself among the listed phases, one from OQMD.", "The magnetic order is undecided, since the lowest states are too close to rank with confidence.", "In its magnetic order, a distortion strains the crystal by up to 0.4%, which is averaged out in the structure that is given."]}, "run_times": {"relaxation_and_ground_state": ["The learned potential PET-MAD, first guess at the structure, which DFT may not use (6 atoms): 11 s on 4 vCPUs (AMD EPYC).", "r²SCAN single point, 8 runs (6 atoms): from 9 s (81 k-points, spin-polarised) to 33 s (864 k-points, spin-polarised) on 4 vCPUs, summing to 2.5 min.", "r²SCAN single point, 6 runs (spin-polarised): from 10 s (12 atoms, 225 k-points, light settings) to 2.0 min (24 atoms, 144 k-points, light settings) on 16 vCPUs (Intel Xeon), summing to 5.6 min.", "r²SCAN relaxation, 2 runs (spin-polarised): 18 s (6 atoms, 375 k-points, 6 steps) and 2.5 min (12 atoms, 432 k-points, 4 steps) on 16 vCPUs (Intel Xeon).", "r²SCAN single point with band energies (12 atoms, 432 k-points, bands at 241 k-points, spin-polarised): 67 s on 16 vCPUs (Intel Xeon).", "Together these used 2.7 vCPU-hours."]}}